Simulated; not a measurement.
{"formula": "CuGaCl4", "space_group": "P-42c", "property": "vacancy", "of": {"defect": "Cl vacancy", "charge": 0}, "method": {"name": "r²SCAN supercell, relaxed in a fixed cell", "program": "dft", "known_error": "In 25 pure metals the vacancy's energy was 0.3 eV from the measured one on average and up to 1.1 eV off, and five vacancies other than O's in compounds with a gap were 0.2 to 1.1 eV too low; no alloy or metallic compound was checked, and of magnetic compounds only two oxides, whose O vacancies were 0.3 and 0.9 eV too high."}, "notes": ["It is in a supercell of 60 atoms that repeats every 11.5 Å.", "In the compound the chemical potential of Cl is at most its element's, and wherever it is lower, the vacancy costs less by as much.", "Only the neutral defect was calculated, though in a crystal with a gap a charged one may cost less.", "The remaining notes are on the crystal's structure and ground state.", "r²SCAN puts Cu's and Ag's filled d levels too high, so such a compound's gap is typically 1 to 2 eV too narrow, and can close."], "structure": {"cell": {"a": 5.43, "c": 10.141}, "sites": [["Cu", "2e", 0, 0, 0], ["Ga", "2b", 0.5, 0, 0.25], ["Cl", "8n", 0.2358, 0.2665, 0.6261]], "relaxed_in": "r²SCAN", "starting_structure": "a measured one from the Crystallography Open Database"}, "values": {"formation_energy_with_its_atom_put_in_its_element_eV": 3.06, "the_same_with_no_atom_moved_eV": 3.59, "element_as": "Cl₂ molecules", "change_of_net_moment_muB": 1.0}, "ground_state": {"method": "r²SCAN", "program": "dft", "energy_above_hull_meV_per_atom": 0, "magnetic_order": "none"}, "notes_on_the_results": {"notes": ["Relaxing moves the nearest atoms: 1 Ga by 0.38 Å inwards; 1 Cu by 0.51 Å inwards. The only distance that shortens by 0.4 Å or more, to under 3.6 Å, is Cu–Ga, from 3.71 to 2.42 Å.", "The crystal's gap in r²SCAN is 2.32 eV, and the vacancy leaves 1.0 empty states about 0.2 eV above the valence band. Its filled levels lie in the valence band or near it, so any electrons that it frees lie that low, which doesn't rule out a deep donor.", "A learned potential (PET-OMat) gave DFT its first guess. It also pushed the atoms around this vacancy to look for other minima, and the lowest that it reached in that way led DFT to a higher form. From the undistorted crystal, DFT reached the same energy. Also relaxed: the same site from a pushed guess, 0.19 eV higher (its largest move is Ga's 1.42 Å, its shortest new contact is Cu–Ga at 2.42 Å and its highest filled level lies about 0.7 eV above the valence band)."]}, "run_times": {"this_property": ["The learned potential PET-OMat, relaxations of a supercell with a vacancy (59 atoms, 1 defect position): 38 s on 16 vCPUs (AMD EPYC).", "r²SCAN relaxation in a fixed cell, 7 runs (8 k-points): from 70 s (59 atoms, 6 steps) to 3.2 min (59 atoms, spin-polarised, 5 steps) on 16 vCPUs (Intel Xeon), summing to 14 min.", "r²SCAN single point, 8 runs (59 atoms, spin-polarised): from 46 s (8 k-points) to 1.8 min (12 k-points) on 16 vCPUs (Intel Xeon), summing to 10 min.", "r²SCAN single point, 2 runs (12 atoms): 21 s (40 k-points) and 27 s (60 k-points) on 4 vCPUs (Intel Xeon).", "Together these used 6.7 vCPU-hours.", "Its runs, timed or not, include those on the perfect crystal, but not any shared ones behind its element's energy."]}}